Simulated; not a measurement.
{"formula": "Li4CrNbW2O12", "space_group": "P1", "property": "band gap", "method": {"name": "HSE06, without phonons or spin–orbit coupling, but for the values that name the coupling", "program": "dft", "known_error": "In our tests on 44 magnetic insulators of 3d metals, HSE06 missed the measured gap, mostly an edge of absorption, by 0.7 eV on average, and was usually too wide."}, "notes": ["Excitations within a partly filled d shell can absorb light far below this gap.", "That is with the moments along c, and is only an estimate, since a magnet's band edges may be other states in the two methods.", "The remaining notes are on the crystal's structure and ground state.", "r²SCAN+U can choose the wrong magnetic order, or give one to a crystal that really has none."], "structure": {"cell": {"a": 5.072, "b": 5.401, "c": 7.407, "alpha": 94.66, "beta": 90.03, "gamma": 90.26}, "sites": [["Li", "1a", 0, 0, 0], ["Li", "1a", 0.0079, -0.009, 0.4712], ["Li", "1a", 0.4985, 0.5322, 0.994], ["Li", "1a", 0.5053, 0.6504, 0.3998], ["Cr", "1a", 0.0044, 0.5917, 0.1905], ["Nb", "1a", 0.5049, 0.0666, 0.7119], ["W", "1a", 0.5131, 0.1026, 0.2098], ["W", "1a", 0.9963, 0.5601, 0.6902], ["O", "1a", 0.1202, 0.6039, 0.9289], ["O", "1a", 0.1801, 0.2804, 0.6241], ["O", "1a", 0.2072, 0.9051, 0.2481], ["O", "1a", 0.3085, 0.7833, 0.6231], ["O", "1a", 0.3218, 0.4011, 0.2429], ["O", "1a", 0.371, 0.0994, 0.9455], ["O", "1a", 0.6313, 0.0958, 0.4444], ["O", "1a", 0.6848, 0.4164, 0.7546], ["O", "1a", 0.6939, 0.7988, 0.134], ["O", "1a", 0.8011, 0.2832, 0.1267], ["O", "1a", 0.8234, 0.9094, 0.7531], ["O", "1a", 0.8867, 0.6125, 0.4502]], "relaxed_in": "r²SCAN+U (U = 1 eV on Cr and 3 eV on W)", "starting_structure": "a calculated one from the Alexandria database"}, "values": {"band_gap_eV": 3.34, "gap_type": null, "least_direct_gap_eV": null, "band_gap_with_spin_orbit_eV": 3.25, "sizes_of_the_largest_moments_within_atomic_spheres_μB": {"Cr": 2.42}}, "ground_state": {"method": "r²SCAN+U", "program": "dft", "energy_above_hull_meV_per_atom": 27, "band_gap_eV": 2.28, "band_gap_with_spin_orbit_eV": 2.19, "magnetic_order": "antiferromagnetic"}, "notes_on_the_results": {"notes": ["Whether the gap is direct is left open, since the calculated cell, of 40 atoms, is nearly 4 copies of a smaller one, whose bands it folds together.", "The gap with spin–orbit coupling is HSE06's, less the 0.09 eV that the coupling takes from the gap in r²SCAN+U on this structure."]}, "run_times": {"this_property": ["HSE06 single point with band energies (40 atoms, 3×3×3 k-mesh, bands at 10 k-points, spin-polarised): 6.0 min on 16 vCPUs (Intel Xeon)."]}}